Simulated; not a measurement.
{"formula": "InBF4", "space_group": "Pmn2_1", "property": "Seebeck coefficient against doping and temperature", "of": {"carriers": "electrons"}, "method": {"name": "Boltzmann equation at a constant relaxation time, on r²SCAN's bands with spin–orbit coupling", "program": "The DFT code and BoltzTraP2 26.3.1", "known_error": "In our only tests with gaps over 1 eV in r²SCAN, on three oxides and TiCoSb, whose gaps reach 2.2 eV, it fell short of all 14 measured coefficients, typically by a third."}, "notes": ["BoltzTraP2 interpolated the bands from 317 k-points that symmetry leaves distinct, and misses further points near the edges by about 2 meV.", "Each mass is that of one parabolic band with as many electrons and the same conductivity or Seebeck coefficient.", "The values without an axis are for grains of all orientations side by side.", "While one sign of carrier conducts, the coefficient depends on how the relaxation time changes with energy, and not on its length. The second set of values has scattering in proportion to the density of states, which in doped crystals missed measurements by more, nearly always falling short, and sometimes had the wrong sign.", "Doping only moves the Fermi level in the static crystal's bands, which is crude at 10²¹ per cm³. Phonon drag and polarons are left out, and whether the crystal can be so doped or so heated isn't calculated.", "The remaining notes are on the crystal's structure and ground state.", "The gap of a halide in r²SCAN is typically 25 to 35% too narrow, by our tests."], "caution": "Some of these results are doubtful; see the notes after them.", "values": {"net_doping_per_cm3": [1e+18, 1e+19, 1e+20, 1e+21], "seebeck_coefficient_microvolt_per_K": {"300 K": [-564, -370, -194, -66], "600 K": [-677, -480, -287, -119], "900 K": [-734, -536, -340, -157]}, "seebeck_coefficient_with_scattering_by_density_of_states_microvolt_per_K": {"300 K": [-460, -269, -120, -33], "600 K": [-590, -393, -208, -67], "900 K": [-656, -458, -265, -98]}, "seebeck_coefficient_by_axis_microvolt_per_K": {"a": {"300 K": [-571, -377, -204, -66], "600 K": [-684, -486, -292, -121], "900 K": [-739, -541, -344, -161]}, "b": {"300 K": [-556, -361, -185, -65], "600 K": [-670, -472, -280, -117], "900 K": [-729, -530, -335, -155]}, "c": {"300 K": [-570, -375, -197, -68], "600 K": [-681, -483, -290, -120], "900 K": [-735, -537, -340, -156]}}, "conductivity_over_relaxation_time_1e18_per_ohm_m_s": {"300 K": [0.028, 0.28, 2.8, 27], "600 K": [0.028, 0.28, 2.8, 26], "900 K": [0.026, 0.26, 2.5, 24]}, "conductivity_over_relaxation_time_by_axis_1e18_per_ohm_m_s": {"a": {"300 K": [0.024, 0.24, 2.5, 26], "600 K": [0.025, 0.25, 2.5, 25], "900 K": [0.024, 0.24, 2.4, 23]}, "b": {"300 K": [0.036, 0.36, 3.5, 31], "600 K": [0.033, 0.33, 3.2, 29], "900 K": [0.03, 0.3, 2.9, 27]}, "c": {"300 K": [0.025, 0.25, 2.5, 25], "600 K": [0.025, 0.25, 2.5, 24], "900 K": [0.023, 0.23, 2.3, 22]}}, "fermi_level_above_the_conduction_band_bottom_eV": {"300 K": [-0.09, -0.03, 0.04, 0.19], "600 K": [-0.26, -0.14, -0.01, 0.17], "900 K": [-0.45, -0.27, -0.08, 0.14]}, "conductivity_mass_in_electron_masses": {"300 K": [0.99, 0.99, 0.99, 1.0], "600 K": [1.0, 1.0, 1.0, 1.1], "900 K": [1.1, 1.1, 1.1, 1.2]}, "seebeck_mass_in_electron_masses": {"300 K": [1.7, 1.8, 2.0, 2.3], "600 K": [2.1, 2.1, 2.1, 2.2], "900 K": [2.1, 2.1, 2.2, 2.2]}, "highest_power_factor_over_relaxation_time_1e10_W_per_m_K2_s": {"300 K": 13, "600 K": 37, "900 K": 58}, "doping_at_that_power_factor_per_cm3": {"300 K": 4e+20, "600 K": 8e+20, "900 K": 1e+21}, "seebeck_coefficient_at_that_power_factor_microvolt_per_K": {"300 K": -107, "600 K": -136, "900 K": -157}, "gap_of_these_bands_eV": 4.62}, "structure": {"cell": {"a": 7.422, "b": 4.93, "c": 5.549}, "sites": [["In", "2a", 0, 0.2851, 0], ["B", "2a", 0, 0.7568, 0.5025], ["F", "2a", 0, 0.4744, 0.5361], ["F", "2a", 0, 0.8783, 0.7328], ["F", "4b", 0.1533, 0.8361, 0.3737]], "relaxed_in": "r²SCAN", "starting_structure": "a calculated one from the Alexandria database"}, "ground_state": {"method": "r²SCAN", "program": "dft", "energy_above_hull_meV_per_atom": 16, "magnetic_order": "none"}, "notes_on_the_results": {"notes": ["The bands have a gap of 4.62 eV, against a gap of 4.66 eV without spin–orbit coupling.", "Within 0.3 eV of their bottom, the conduction bands have minima at a point near k = (0.42, 0.5, 0) (2 valleys, in one spin–orbit branch), at the zone-boundary point k = (0.5, 0, 0.5) (one valley, 0.04 eV higher), at the zone-boundary point k = (0.5, 0.5, 0) (one valley, in one spin–orbit branch, 0.06 eV higher) and at the zone-boundary point k = (0.5, 0, 0.5) (one valley, 0.09 eV higher). Here k is in the reciprocal axes of the conventional cell. Valleys with a barrier of under 15 meV between them count as one. Where the coupling parts the spins, a valley that is named for a point may lie beside it.", "The highest power factor is sought among the dopings of 10¹⁷ to 10²¹ per cm³ that give the coefficient the carriers' own sign, and leave the Fermi level within 0.5 eV of the gap. At 900 K it is still rising at one of those limits.", "The remaining notes are on the crystal's structure and ground state.", "The crystal's relaxation moved far from the starting structure.", "The crystal lies 16 meV per atom above another structure of this formula, a measured one (COD 1511123) in space group Pnma."]}, "run_times": {"this_property": ["r²SCAN+SOC single point with band energies, 3 runs (12 atoms, 54 k-points): from 19 s (bands at 45 k-points) to 90 s (bands at 107 k-points) on 16 vCPUs (Intel Xeon), summing to 2.9 min.", "BoltzTraP2, band interpolation and Boltzmann transport (12 atoms, 12 bands, 317 irreducible k-points): 7 s on 4 vCPUs (Intel Xeon).", "BoltzTraP2, band interpolation and search for valleys (12 atoms, 12 bands, 317 irreducible k-points): 4 s on 4 vCPUs (Intel Xeon).", "Together these used 47 vCPU-minutes."]}}